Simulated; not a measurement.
{"material": "amorphous Nb₁₁Te₈₉ oxide", "family": "optical oxide films and glasses", "design": {"base": "Te", "second": "Nb", "second_percent": 11, "third": null, "third_percent": 0, "fourth": null, "fourth_percent": 0}, "nominal_atomic_percent": {"Nb": 3.6, "O": 67.27, "Te": 29.13}, "method": "One cell of this glass, which learned potentials quenched from the melt and DFT then relaxed. One cell's values scatter about the glass's. Springs kept the hot anions from pairing. So fast a quench leaves more disorder than a real glass has, and the composition may really crystallise or unmix. VASP then calculated the cells in r²SCAN+rVV10 at one k-point, without spin. A cell counts as relaxed if no force is over 0.15 eV/Å. A learned potential proposes how the ions follow a strain or a field, and directions in which it slides are pinned. That can leave one cell's modulus a fifth too high. The moduli are Voigt's averages, an upper bound. Neighbours are counted within 1.32 times the cation's usual distance to its three nearest anions, and their means are over the cations. The mean bond length averages each kind of bond's median. The formation energy is from the elements' crystals and molecules, whose runs had their own cutoff and k-meshes, with no correction. The electrons' responses are plain r²SCAN's. The spectrum is of independent electrons on a finer mesh, with the empty bands raised by HSE06's shift. Tauc's line is fitted where α is 30,000 to 200,000 per cm, and no gap is given where it ends well below the cells' lowest transitions. The index is at 633 nm, from ε∞ in a finite field, with that spectrum's dispersion.", "check_against_measurements": {"summary": "Against measurements on dense films and bulk glasses of oxides and oxynitrides, this method's mean error, and its root-mean-square error in a change, were: density 1% low and 5% (45 cases); Young's modulus 18% low and 21% (29 cases); index 1% high and 3% (34 cases); dielectric constant κ 3% low and 37% (76 cases); Tauc gap 13% low and 23% (31 cases, and 1 with no value). Over amorphous materials of all sorts, they were 1% high and 2% for 50 bond lengths, and 1% high and 13% for 53 coordination numbers. No formation energy or thermal conductivity was compared.", "properties": {"density": {"bar": "met", "least_change_taken_as_resolved": "12%"}, "Young's modulus": {"bar": "missed, with an error in a change of 21% (23% among films), against a bar of 11% and 64% for predicting no change", "least_change_taken_as_resolved": "26%"}, "refractive index": {"bar": "missed, with an error in a change of 4.1% among films, against a bar of 3.5% and 19% for predicting no change", "least_change_taken_as_resolved": "7%"}, "dielectric constant κ": {"bar": "missed, with an error in a change of 37% (45% among films), against a bar of 15% and 90% for predicting no change", "least_change_taken_as_resolved": "57%"}, "Tauc gap": {"bar": "missed, with an error in a change of 23%, against a bar of 9% and 39% for predicting no change", "least_change_taken_as_resolved": "26%"}, "mean bond length": {"bar": "missed, with an error in a change of 2.7% among films, against a bar of 2% and 22% for predicting no change", "least_change_taken_as_resolved": "4%"}, "mean coordination number": {"bar": "missed, with an error in a change of 13% (15% among films), against a bar of 10% and 69% for predicting no change", "least_change_taken_as_resolved": "17%"}}}, "atoms_in_the_cell": {"Nb": 2, "O": 65, "Te": 30}, "density_g_per_cm3": 5.429, "youngs_modulus_gpa": 43.879, "mean_coordination": 4.25, "mean_bond_length_angstrom": 1.963, "formation_energy_ev_per_atom": -1.209, "static_dielectric_constant": 21.656, "refractive_index": 2.166, "tauc_gap_ev": 3.809, "bulk_modulus_gpa": 28.237, "shear_modulus_gpa": 17.679, "electronic_dielectric_constant": 4.42, "hse06_gap_between_levels_at_gamma_ev": 3.737, "failures": [], "structure_from_the_learned_potential": {"cubic_cell_side_angstrom": 11.359, "positions_angstrom": {"Nb": [[10.155, 7.932, 2.929], [3.571, 2.455, 0.627]], "O": [[7.227, 4.755, 2.222], [1.873, 9.837, 5.663], [4.481, 3.28, 10.373], [2.925, 3.886, 1.932], [1.722, 1.439, 6.233], [3.684, 11.321, 7.248], [4.286, 8.806, 2.705], [1.828, 6.983, 7.79], [2.348, 4.59, 8.686], [4.74, 1.062, 0.395], [7.57, 10.622, 10.89], [11.305, 0.588, 0.092], [4.487, 7.531, 9.244], [10.47, 7.001, 4.521], [6.236, 10.392, 7.685], [8.558, 9.222, 8.411], [11.23, 2.377, 1.775], [3.541, 5.513, 11.147], [4.441, 9.775, 5.22], [9.668, 4.759, 9.597], [4.552, 6.166, 2.439], [11.047, 0.177, 4.951], [1.303, 9.947, 0.78], [8.986, 4.01, 6.82], [11.196, 4.262, 5.33], [1.989, 2.657, 10.696], [0.117, 9.207, 3.536], [6.122, 1.763, 6.621], [5.899, 7.629, 4.689], [6.912, 4.125, 10.904], [5.877, 6.422, 0.077], [6.013, 5.137, 7.022], [2.049, 6.795, 1.656], [5.695, 9.295, 0.738], [4.097, 7.46, 6.604], [0.604, 6.392, 10.398], [8.855, 1.549, 11.296], [9.159, 9.234, 1.86], [2.11, 8.689, 9.977], [8.213, 7.139, 2.965], [1.101, 2.645, 3.945], [9.382, 2.181, 8.751], [2.496, 10.734, 3.048], [10.787, 6.965, 1.411], [0.093, 5.002, 2.861], [4.846, 10.595, 9.75], [7.854, 6.507, 8.62], [10.613, 7.388, 8.204], [8.653, 0.069, 6.833], [2.648, 5.11, 4.33], [8.009, 6.719, 5.81], [9.416, 3.944, 0.985], [5.305, 0.065, 2.748], [0.614, 2.31, 8.473], [6.574, 2.2, 3.833], [10.62, 9.333, 10.252], [5.032, 2.872, 1.978], [8.907, 4.865, 4.384], [0.078, 10.93, 7.524], [6.877, 11.044, 5.02], [3.613, 2.729, 4.588], [8.946, 9.424, 4.429], [7.013, 1.222, 9.233], [2.324, 1.18, 1.362], [8.103, 0.272, 2.676]], "Te": [[6.523, 6.865, 7.206], [3.962, 7.079, 0.89], [9.319, 7.878, 9.471], [7.678, 9.863, 6.471], [4.045, 7.975, 4.667], [11.24, 1.283, 6.811], [8.679, 0.434, 9.672], [4.209, 4.288, 3.323], [9.864, 5.642, 5.926], [7.235, 5.864, 3.965], [11.299, 9.748, 5.452], [5.319, 0.646, 8.293], [0.574, 5.805, 8.635], [3.184, 8.344, 8.179], [0.941, 10.178, 10.218], [3.197, 11.281, 5.394], [7.523, 1.49, 5.4], [10.726, 3.394, 3.493], [7.701, 9.811, 2.994], [8.053, 5.254, 0.596], [0.855, 0.118, 1.943], [3.974, 10.402, 1.722], [6.48, 1.483, 2.005], [0.766, 5.58, 1.048], [2.071, 3.568, 5.373], [8.366, 3.832, 8.61], [2.429, 2.727, 8.874], [5.183, 5.101, 10.126], [6.218, 9.376, 10.315], [10.565, 2.491, 11.326]]}}, "structure_relaxed_by_dft": {"cubic_cell_side_angstrom": 11.563, "positions_angstrom": {"Nb": [[10.287, 8.067, 3.02], [3.688, 2.447, 0.612]], "O": [[7.344, 4.86, 2.298], [2.018, 9.978, 5.644], [4.522, 3.56, 10.777], [3.038, 3.954, 1.789], [1.8, 1.36, 6.179], [3.832, 11.532, 7.353], [4.436, 9.025, 2.808], [2.227, 6.678, 8.424], [1.489, 4.26, 9.818], [4.955, 1.105, 0.515], [7.669, 10.916, 11.008], [11.541, 0.657, 0.066], [4.683, 7.895, 9.348], [10.595, 7.091, 4.593], [6.51, 10.708, 7.915], [8.914, 9.526, 8.5], [11.225, 2.402, 1.819], [3.456, 5.837, 11.189], [4.574, 9.867, 5.421], [10.08, 4.972, 9.513], [4.36, 6.272, 2.469], [11.327, 0.034, 4.996], [1.419, 10.235, 0.692], [9.157, 4.068, 6.918], [11.334, 4.395, 5.304], [2.568, 1.853, 10.535], [0.115, 9.291, 3.58], [6.328, 1.747, 6.741], [5.99, 7.712, 4.758], [7.031, 4.405, 11.085], [5.765, 6.544, 0.227], [6.222, 5.297, 7.391], [1.905, 6.92, 1.536], [5.765, 9.519, 0.653], [4.106, 7.487, 6.684], [0.326, 6.631, 10.599], [9.023, 1.584, 11.509], [9.285, 9.415, 2.033], [2.144, 8.89, 10.122], [8.329, 7.266, 3.09], [0.932, 2.658, 3.962], [9.584, 2.326, 9.004], [2.56, 10.948, 2.998], [10.857, 7.103, 1.467], [0.03, 5.054, 2.797], [5.011, 10.943, 9.896], [8.147, 6.815, 8.723], [10.954, 7.607, 8.335], [8.885, 0.114, 6.888], [2.543, 5.082, 4.261], [8.117, 6.787, 5.917], [9.563, 4.177, 0.822], [5.428, 0.015, 2.812], [0.731, 1.892, 8.585], [6.541, 2.13, 3.999], [10.917, 9.608, 10.378], [5.051, 2.838, 2.124], [9.013, 4.98, 4.479], [0.201, 10.954, 7.485], [7.018, 11.207, 5.196], [3.532, 2.757, 4.488], [9.103, 9.581, 4.595], [7.142, 1.396, 9.394], [2.319, 1.339, 1.413], [8.239, 0.283, 2.895]], "Te": [[6.75, 7.024, 7.399], [3.845, 7.208, 0.915], [9.665, 8.19, 9.579], [7.916, 10.095, 6.665], [4.165, 8.102, 4.791], [11.558, 1.114, 6.808], [8.772, 0.561, 9.86], [4.166, 4.37, 3.3], [10.028, 5.716, 5.977], [7.352, 6.003, 4.084], [0.088, 9.824, 5.505], [5.495, 0.72, 8.428], [0.461, 5.866, 8.885], [3.206, 8.329, 8.3], [1.063, 10.412, 10.334], [3.374, 11.413, 5.52], [7.659, 1.463, 5.448], [10.812, 3.516, 3.48], [7.863, 10.035, 3.188], [8.145, 5.42, 0.689], [0.989, 0.111, 1.944], [4.13, 10.539, 1.77], [6.499, 1.512, 2.133], [0.58, 5.749, 0.935], [2.007, 3.545, 5.303], [8.667, 3.989, 8.742], [2.329, 2.805, 8.97], [5.227, 5.312, 10.404], [6.311, 9.653, 10.454], [10.768, 2.449, 11.553]]}}, "run_times": ["melt and quench on the learned potential PET-MAD-S 1.6 (with VASP's single points, to correct its pressure), 6 runs (97 to 101 atoms): 5,233 to 8,472 s each on 4 vCPUs (AMD EPYC).", "r²SCAN+rVV10 relaxation in VASP, 6 runs (97 to 101 atoms): 429 to 2,469 s each on 16 vCPUs (AMD EPYC, Intel Xeon).", "r²SCAN response to a field in VASP, 4 runs (97 to 101 atoms): 1,454 to 2,939 s each on 16 vCPUs (AMD EPYC, Intel Xeon).", "r²SCAN+rVV10 force constants in VASP, 4 runs (97 to 101 atoms): 435 to 937 s each on 16 vCPUs (AMD EPYC, Intel Xeon).", "r²SCAN+rVV10 elastic constants in VASP, 6 runs (97 to 101 atoms): 847 to 1,670 s each on 16 vCPUs (AMD EPYC, Intel Xeon).", "HSE06 levels in VASP, 4 runs (97 to 101 atoms): 206 to 211 s each on 16 vCPUs (AMD EPYC, Intel Xeon).", "r²SCAN optical spectrum in VASP, 4 runs (97 to 101 atoms): 870 to 1,493 s each on 16 vCPUs (AMD EPYC, Intel Xeon)."]}